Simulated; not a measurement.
{"formula": "CaZn2Sb2", "space_group": "P-3m1", "property": "point defect", "of": {"defect": "Li on Ca's site"}, "method": {"name": "HSE06 supercell at one k-point, with the atoms held where r²SCAN+rVV10 left them after a search in PBEsol, and corrected for its size", "program": "VASP 6.6.1, with our DFT code for the band gap and the permittivities, and pydefect 0.10.1 for the correction"}, "notes": ["Charges from +1 to −1 were calculated, in a supercell of 50 atoms whose images lie 10.7 Å apart. There, at one mean-value k-point, away from Γ, VASP relaxed eight defect structures with PBEsol, and then, with r²SCAN+rVV10, the best at each charge that the defect held. A relaxation stops, often at its first step in the second functional, once it is predicted to gain under 4 meV more in the first or 8 meV in the second, and that gain is counted. One that runs out of steps may have up to 50 meV left. The size correction (after Kumagai and Oba) uses a static permittivity of 19 to 22 by axis, from our DFT code's perturbation theory with r²SCAN. That functional gives this crystal a direct gap of only 0.16 eV, so the permittivity is a rough one, from a coarse k-mesh that avoids the points of high symmetry.", "Only the nearest neighbours are listed, so longer bonds may be left out.", "A shallow level's depth isn't the hybrid's own, since the model takes its mass and permittivity from the study in r²SCAN.", "The remaining notes are on the crystal's structure and ground state.", "With spin–orbit coupling a gap in r²SCAN+rVV10 is usually too narrow, so it needn't be nearer the real one than the gap without."], "caution": "Some of these results are doubtful; see the notes after them.", "values": {"host_band_gap_eV": 0.5, "stable_charges": [0, -1], "transition_levels": [{"charges": "0/-1", "above_valence_band_eV": 0.0, "below_conduction_band_eV": 0.5, "kind": "shallow acceptor"}]}, "structure": {"cell": {"a": 4.42, "c": 7.413}, "sites": [["Ca", "1a", 0, 0, 0], ["Zn", "2d", "1/3", "2/3", 0.3684], ["Sb", "2d", "1/3", "2/3", 0.7422]], "relaxed_in": "r²SCAN+rVV10", "starting_structure": "a measured one from the Crystallography Open Database"}, "ground_state": {"method": "r²SCAN+rVV10", "program": "our DFT code", "energy_above_hull_meV_per_atom": 0, "magnetic_order": "none"}, "notes_on_the_results": {"notes": ["VASP then ran HSE06 on two of the defect's structures and on the perfect cell, with the atoms held. Those are the states that were stable in r²SCAN or might become so, and the hybrid hasn't tested any other charge. The valence-band top is the perfect cell's highest level, moved by r²SCAN's step from its k-point to the true top, and the gap of 0.5 eV is HSE06's by our DFT code. Spin–orbit coupling is left out, and may narrow that gap by up to a few tenths of an eV.", "As the Fermi level rises through the gap, the defect's charge goes from 0 to −1. (0/−1) is shallow: no deeper state of its hole was found, and a hydrogen-like model with a calculated band mass of 0.27 free-electron masses binds it by under 0.01 eV. No positive state was found to be stable in the gap.", "Counting from the valence-band top, the study from r²SCAN+rVV10's energies, in the same gap, has (0/−1) shallow, under 0.01 eV from the valence-band top by a hydrogen-like model.", "At a charge of −1, it has 6 Sb at 3.08 to 3.19 Å and 6 Zn at 3.69 to 3.75 Å, where Ca had 6 Sb at 3.19 Å and 6 Zn at 3.74 Å.", "In HSE06 some of the charge is in a band at a charge of 0, so that state is left out.", "These further numbers aren't settled. A state at a charge of 0 isn't counted, since some of the charge is in a band. If it is counted, then by HSE06's own states, at 0 and −1, (0/−1) lies 0.14 eV inside the valence band. The energy of so spread a hole depends on the cell. At its one k-point, the perfect crystal's highest filled level lies 0.38 eV below the valence-band top, and the hole gains up to 0.10 eV by exchange with itself.", "The remaining notes are on the crystal's structure and ground state.", "In r²SCAN+rVV10, a gap as narrow as this crystal's is often half the real one, or less."], "on_the_method": {"known_error": "Only two deep acceptors' levels were checked, which were 0.06 and 0.13 eV deeper than measured."}}, "run_times": {"this_property": ["Our DFT code, r²SCAN single point, 2 runs (5 atoms): 6 s (75 k-points) and 7 s (375 k-points) on 4 vCPUs (AMD EPYC).", "Our DFT code, r²SCAN single point with band energies, 3 runs (5 atoms, 240 k-points): from 7 s (bands at 3 k-points) to 18 s (bands at 139 k-points) on 4 vCPUs, summing to 33 s.", "Our DFT code, HSE06 single point (5 atoms, 144 k-points): 20 s on 16 vCPUs (AMD EPYC).", "Our DFT code, HSE06 single point with band energies (5 atoms, 144 k-points, bands at 4 k-points): 43 s on 16 vCPUs (AMD EPYC).", "Our DFT code, r²SCAN single point with band energies (5 atoms, 196 k-points, bands at 4 k-points): 7 s on 4 vCPUs (AMD EPYC).", "Our DFT code, r²SCAN DFPT permittivity and Born charges with their ground state (5 atoms, 75 k-points): 2.3 min on 4 vCPUs (AMD EPYC).", "Our DFT code, r²SCAN DFPT Γ-point phonons with their ground state (5 atoms, 75 k-points): 4.5 min on 4 vCPUs (AMD EPYC).", "pydefect, finite-size charge corrections, 8 runs: 2 to 3 s each on 4 vCPUs (AMD EPYC), summing to 17 s.", "Its runs, timed or not, include those on the perfect crystal, and the semilocal search for the defect's structures."]}}